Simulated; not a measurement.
{"formula": "ZnSO4·7H2O", "space_group": "P2_12_12_1", "property": "relaxed structure and ground state", "method": {"name": "optB88-vdW", "program": "VASP 6.6.1", "in_general": "The crystal is relaxed with density functional theory in VASP, a plane-wave PAW code, using optB88-vdW, a nonlocal van der Waals functional, with spin. DFT starts from a learned potential's guess (PET-MAD or PET-OMat) where that lies near the starting structure, and from the starting structure too where the guess goes far. A few collinear magnetic orders are tried wherever a moment survives, and the relaxation keeps the starting symmetry unless such an order lowers it. All this is at 0 K, for perfectly ordered crystals, without zero-point energy, spin–orbit coupling or a Hubbard U. VASP gives the energies, forces and stresses, and our own optimiser moves the atoms and the cell, with the stress corrected for the finite cutoff."}, "values": {"volume_Å3_per_atom": 8.8, "density_g_per_cm3": 2.01, "formation_energy_eV_per_atom": -1.149, "band_gap_eV": 4.88, "least_direct_gap_eV": 4.88, "magnetic_order": "none"}, "structure": {"cell": {"a": 6.696, "b": 11.849, "c": 11.983}, "sites": [["Zn", "4a", 0.0407, 0.083, 0.3956], ["H", "4a", -0.0122, 0.517, 0.3656], ["H", "4a", 0.0122, 0.8972, 0.5256], ["H", "4a", 0.0232, 0.6381, 0.8859], ["H", "4a", 0.0529, 0.5682, 0.4814], ["H", "4a", 0.1031, 0.2682, 0.2768], ["H", "4a", 0.1321, 0.7661, 0.1981], ["H", "4a", 0.088, 0.9057, -0.004], ["H", "4a", 0.2249, 0.5824, 0.9372], ["H", "4a", 0.1616, 0.7795, 0.9648], ["H", "4a", 0.196, 0.8787, 0.4452], ["H", "4a", 0.1856, 0.4208, 0.7253], ["H", "4a", 0.197, 0.9198, 0.7219], ["H", "4a", 0.2424, 0.544, 0.68], ["H", "4a", 0.2546, 0.9528, 0.2464], ["S", "4a", 0.0029, 0.2228, 0.8258], ["O", "4a", 0.0004, 0.2452, 0.332], ["O", "4a", 0.0178, 0.3495, 0.8261], ["O", "4a", 0.0675, 0.501, 0.4335], ["O", "4a", 0.0729, 0.1769, 0.9343], ["O", "4a", 0.0651, 0.9179, 0.4517], ["O", "4a", 0.1075, 0.6319, 0.9536], ["O", "4a", 0.1329, 0.1775, 0.7322], ["O", "4a", 0.2073, 0.6875, 0.6948], ["O", "4a", 0.1913, 0.0288, 0.2424], ["O", "4a", 0.1853, 0.8607, 0.9519], ["O", "4a", 0.2414, 0.5381, 0.1665]], "relaxed_in": "optB88-vdW", "starting_structure": "a measured one from the Crystallography Open Database", "before_relaxation": {"space_group": "P2_12_12_1", "cell": {"a": 6.772, "b": 11.728, "c": 11.973}, "sites": [["Zn", "4a", 0.0399, 0.0777, 0.3939], ["H", "4a", 0.015, 0.518, 0.374], ["H", "4a", 0.026, 0.885, 0.496], ["H", "4a", 0.038, 0.631, 0.903], ["H", "4a", 0.06, 0.568, 0.475], ["H", "4a", 0.085, 0.254, 0.271], ["H", "4a", 0.092, 0.754, 0.193], ["H", "4a", 0.122, 0.904, 0.005], ["H", "4a", 0.176, 0.585, 0.945], ["H", "4a", 0.186, 0.81, 0.965], ["H", "4a", 0.197, 0.871, 0.432], ["H", "4a", 0.21, 0.436, 0.714], ["H", "4a", 0.216, 0.912, 0.724], ["H", "4a", 0.238, 0.542, 0.695], ["H", "4a", 0.246, 0.964, 0.25], ["S", "4a", 0.0092, 0.2266, 0.817], ["O", "4a", 0.0047, 0.2392, 0.3293], ["O", "4a", 0.0171, 0.3511, 0.814], ["O", "4a", 0.0657, 0.5097, 0.4376], ["O", "4a", 0.0737, 0.1851, 0.9247], ["O", "4a", 0.0737, 0.9147, 0.4512], ["O", "4a", 0.1091, 0.627, 0.96], ["O", "4a", 0.1369, 0.1803, 0.7287], ["O", "4a", 0.1924, 0.6886, 0.7047], ["O", "4a", 0.1939, 0.0288, 0.2485], ["O", "4a", 0.2032, 0.8642, 0.964], ["O", "4a", 0.2269, 0.5318, 0.1726]]}}, "measured": ["The calculation began from the structure of COD 9017540 (Anderson et al., Mineralogical Magazine, 2005)."], "notes_on_the_results": {"notes": ["Relaxed ZnSO₄·7H₂O: space group P2_12_12_1, 108 atoms in the primitive cell, 8.80 Å³ per atom, 2.01 g/cm³", "Neighbours: Zn has 6 O at 2.07 to 2.19 Å [ZnO₆ octahedron, angles 86 to 97°]. H1, H2, H3, H4, H6, H7, H9, H11 and H12 have 1 O at 0.99 to 1.00 Å, and face 1 O at 1.75 to 1.88 Å (O–H···O 158 to 172°). H5, H8, H10, H13 and H14 have 1 O at 0.99 to 1.00 Å, and face 1 O at 1.69 to 1.73 Å (O–H···O 170 to 176°). S has 4 O (2 at 1.49, 1 at 1.50 and 1 at 1.52 Å). O1, O5, O6, O9, O10 and O11 have 2 H at 0.99 to 1.00 Å (104 to 110° apart) and 1 Zn at 2.07 to 2.19 Å. O2, O4, O7 and O8 have 1 S at 1.49 to 1.52 Å. O3 has 2 H at 0.99 Å (106° apart).", "The strongest bonds, judged by their lengths, form separate ZnO₆H₁₂, SO₄ and H₂O groups, and the shortest contact between those is H–O at 1.69 Å. Between atoms other than H it is O–O at 2.68 Å.", "DFT ends in this structure both from the starting structure and from a learned potential's guess.", "Formation energy: −1.149 eV per atom, from hcp Zn (space group P6_3/mmc), H₂ molecules, orthorhombic S₈ (space group Fddd) and O₂ molecules.", "Magnetism: no moments survive from a start with parallel spins.", "Band gap (optB88-vdW): 4.88 eV, direct, at Γ."]}, "run_times": {"this_calculation": ["The learned potential PET-MAD, first guess at the structure, which DFT may not use (108 atoms): 69 s on 4 vCPUs (Intel Xeon).", "VASP, optB88-vdW single point, 2 runs (108 atoms, 8 k-points, spin-polarised, light settings): 17 to 21 min each on 32 vCPUs.", "The learned potential PET-OMat, finite-difference Hessian to precondition DFT's relaxation, 4 runs (108 atoms): 54 to 65 s each on 4 vCPUs, summing to 3.9 min.", "VASP, optB88-vdW relaxation, 3 runs (108 atoms): from 45 min (8 k-points, 11 steps) to 61 min (24 k-points, 3 steps) on 32 vCPUs, summing to 2.7 h.", "VASP, optB88-vdW relaxation, unconverged (108 atoms, 4 k-points, 26 steps): 2.2 h on 32 vCPUs (AMD EPYC).", "VASP, optB88-vdW single point with band energies (108 atoms, 12 k-points, bands at 50 k-points): 33 min on 32 vCPUs (AMD EPYC).", "Together these used 195 vCPU-hours."]}}